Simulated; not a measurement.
{"formula": "Ca2Hf3O8", "space_group": "C2/m", "property": "dielectric response", "method": {"name": "r²SCAN perturbation theory, at 0 K", "program": "dft", "known_error": "In our tests against measurements, in r²SCAN, electronic permittivities under 5, in transition metals' compounds, were typically 10% off (4 crystals), and static ones under 20 were 4% off (85, mostly measured at room temperature)."}, "notes": ["The indices and the reflectance, at normal incidence, hold well below the gap and above the vibrations, and the polarisability is by Clausius and Mossotti's relation. A single permittivity is a mean over directions, and the single index and the reflectance follow from the mean electronic permittivity. The principal indices are listed lowest first, and the birefringence is their spread.", "Tensors have x along a and y in the plane of a and b, and a Born tensor is that of the atom at its site's listed position, with a row for each direction of the field. An element's sites are numbered in the structure's order.", "The listed frequencies are harmonic, at Γ and transverse, with each degenerate set given once. Stability away from Γ wasn't calculated.", "The values leave out spin–orbit coupling.", "The remaining notes are on the crystal's structure and ground state.", "The gap in r²SCAN is typically 20 to 30% too narrow, by our tests."], "caution": "The crystal's structure or ground state is in some doubt; see the notes after the results.", "structure": {"cell": {"a": 11.298, "b": 6.449, "c": 5.379, "beta": 110.98}, "sites": [["Ca", "4i", 0.2796, 0, 0.8479], ["Hf", "2a", 0, 0, 0], ["Hf", "4h", 0, 0.2639, 0.5], ["O", "4i", 0.1012, 0, 0.4127], ["O", "4i", 0.396, 0, 0.5654], ["O", "8j", 0.1099, 0.2192, 0.8969]], "relaxed_in": "r²SCAN", "starting_structure": "a calculated one, made by putting other elements into a structure from the Materials Project or the Crystallography Open Database and relaxing it with the learned potential PET-OMat"}, "values": {"static_permittivity": 14.6, "electronic_permittivity": 3.6, "ionic_permittivity": 11.0, "refractive_index": 1.9, "principal_refractive_indices": [1.779, 1.943, 1.965], "birefringence": 0.186, "reflectance_below_the_gap": 0.096, "electronic_polarisability_Å3_per_formula_unit": 20.3, "static_permittivity_tensor": [[11.3, 0, -2.4], [0, 16.9, 0], [-2.4, 0, 15.5]], "electronic_permittivity_tensor": [[3.22, 0, -0.18], [0, 3.86, 0], [-0.18, 0, 3.72]], "born_charges_e": [{"site": "Ca", "mean": 2.51, "tensor": [[2.95, 0, 0.22], [0, 2.24, 0], [0.32, 0, 2.34]]}, {"site": "Hf1", "mean": 4.8, "tensor": [[4.22, 0, -1.53], [0, 4.55, 0], [-1.91, 0, 5.63]]}, {"site": "Hf2", "mean": 4.57, "tensor": [[2.91, 0, -0.26], [0, 5.98, 0], [-0.19, 0, 4.81]]}, {"site": "O1", "mean": -2.44, "tensor": [[-1.72, 0, 0.15], [0, -2.69, 0], [0.21, 0, -2.92]]}, {"site": "O2", "mean": -2.31, "tensor": [[-2.17, 0, 0.51], [0, -3.36, 0], [0.48, 0, -1.39]]}, {"site": "O3", "mean": -2.36, "tensor": [[-2.04, -0.52, 0.08], [-0.58, -2.23, 0.33], [0.07, 0.35, -2.83]]}], "infrared_active_frequencies_cm-1": [101, 134, 186, 198, 222, 226, 277, 294, 308, 309, 347, 435, 445, 467, 481, 522, 561, 639], "permittivity_that_each_adds": [0.02, 0.36, 0.15, 0.05, 1.26, 1.05, 2.29, 2.9, 0.32, 0.68, 0.39, 0.79, 0.32, 0.11, 0.02, 0.11, 0.12, 0.02], "other_optical_frequencies_cm-1": [88, 142, 189, 202, 235, 237, 269, 272, 379, 383, 441, 445, 475, 502, 542, 559, 654, 660], "highest_polar_longitudinal_frequency_cm-1": 674}, "ground_state": {"method": "r²SCAN", "program": "dft", "energy_above_hull_meV_per_atom": 62, "magnetic_order": "none"}, "notes_on_the_results": {"notes": ["Of the 11.0 that the ions add to the mean permittivity, 2.90 comes from the vibration at 294 cm⁻¹ (kinetic energy 84% O), 2.29 from that at 277 cm⁻¹ (77% O and 15% Hf) and 1.26 from that at 222 cm⁻¹ (63% Ca, 22% Hf and 15% O). The lowest vibration that adds 0.1 or more is at 134 cm⁻¹ (80% Hf and 14% Ca), and adds 0.36. The polar vibrations' mean frequency, weighted by what each adds and taken over inverse squares, is 265 cm⁻¹.", "The lowest optical vibration's kinetic energy is 91% Hf, and the highest one's 100% O.", "The structure's symmetry forbids piezoelectricity.", "The remaining notes are on the crystal's structure and ground state.", "Learned potentials relaxed some other structures of this formula and put them higher, and DFT didn't calculate them, so one may still be lower."]}, "run_times": {"this_property": ["r²SCAN DFPT Γ-point phonons, permittivity and Born charges with their ground state (13 atoms, 60 k-points, 60-point k-mesh for the density and further k-points of its own for the field's response): 42 s on 16 vCPUs (AMD EPYC)."]}}